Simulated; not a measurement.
{"step": "Rh(CH2CHCH2)(CO)2* + O* → Rh(CH2CHCH)(CO)2* + OH*", "covered_by": "O*, 8 in the cell, or 7.5 a nm²", "face": "Rh(211)", "about": "Part of a network of reactions for the thermal atomic layer deposition of Rh on itself. The slab was cut from the crystal at rev-vdW-DF2's lattice (a = 3.811 Å), and is 8.4 Å thick, with its lowest 50% of atoms held. It has (111) terraces three atoms wide, between (100) steps. In rev-vdW-DF2's tests of this slab with Cl, CO and an adatom, a finer k-mesh than the energies' moved an energy of adsorption by up to 0.02 eV (1.3%), a wider cell (where the site was the same) by 0.006 eV (0.4%), and more held layers by 0.03 eV (1.7%), where the percentages are of those energies' mean size. The clean slab has no moment in rev-vdW-DF2, but r²SCAN+rVV10 has a magnetic state that is 2 meV an atom lower, which isn't used.", "method": "Plane-wave PAW DFT in our DFT code. rev-vdW-DF2 made the structures and vibrations, from starts that learned potentials proposed, and r²SCAN+rVV10, optB88-vdW and RPBE are single points on those structures. optB88-vdW is close kin to rev-vdW-DF2, so their agreement shows little. RPBE has no dispersion, so it binds large fragments too weakly, to the slab and to each other. A star marks what is adsorbed. Energies are electronic, with no zero-point energy unless they say so. PET-MAD ran with D3 dispersion. The slab is Rh72, with its lowest 36 atoms held, in a cell of 1.07 nm² by 25 Å, with a dipole correction. Its k-mesh is 2×2 shifted for structures and 3×3 for energies, which are extrapolated from a Gaussian smearing of 0.2 eV. Each energy had a search for lower electronic states. rev-vdW-DF2's also tested for a magnet, and the other methods have spin only where it found one. In a bond or a structure the slab's atoms are marked (s) and the layer's (l), and z is from the slab's highest atom under the layer alone. Atoms count as bonded within 1.22 times the sum of their covalent radii plus 0.1 Å, and hollows of different stacking aren't told apart. Wavenumbers are with the slab held still, so by the reduced mass the stretch of a bond to one of its atoms is too low, by up to about half where that atom is much the lighter. The layer is held still too, so the stretch of a heavy atom's bond to one of its light atoms can be several times too low. The layer's copies are spectators, and whatever the equation names is added to them. Every structure has that same count, which stay whole on the slab but are arranged anew, and its energy is taken against the layer alone, as its own search arranged it, which needn't be the lowest way. What is added can squeeze the spectators into the rest of a small cell, which can cost more than on a wide face at this coverage. Only a metal atom that is added, bare or in a complex, may bond to spectators, and not if one of its ligands is their like. Any other bond to one counts as another species, and so as another step. Whether such a layer would form, or last at a process's temperature, isn't tested here. Each reactant and product is at its lowest found, in a cell of its own with the whole layer. But Rh(CH2CHCH2)(CO)2* was sought by landing the free molecule, so a lower form may lie behind a barrier. A path may pass through such a form, and the values still count from the given one.", "the_layer_alone_in_rev-vdW-DF2": {"copies_by_their_bonds": {"O to 3 Rh": 8}}, "search": "The learned potential PET-MAD began 18 scans and 40 guesses with the bonds half made, tried tops in 64 further arrangements of the spectators, and refined the lowest. DFT tried 3 of its lowest paths, and a lower one may exist. Moves between sites, of the spectators too, are taken to be faster than the step.", "known_errors": ["Against 15 barriers of small molecules on Ru, Rh, Ir and NiAl, derived from measurements (three are those of functionals that match molecular beams, one of them RPBE), the mean absolute error was 0.41 eV (46% of the mean size) in rev-vdW-DF2, 0.50 (55%) in r²SCAN+rVV10, 0.35 (39%) in optB88-vdW and 0.16 (18%) in RPBE. On average rev-vdW-DF2 put the 7 from the gas 0.56 eV (77%) too low, the 5 splittings on the surface 0.29 eV (31%) too low and the 3 recombinations 0.28 eV (22%) too high. In rev-vdW-DF2, 29 differences between them of over 0.2 eV (0.87 on average) were 58% off, and 86% had the right sign. So rev-vdW-DF2 missed our pass mark (0.2 eV and 25%, with differences under 50% off and 85% right in sign). RPBE met it. Trends between faces are barely tested. No measured case had a halogen, a precursor or a large ligand, or was on Mo or a silicide.", "In all 26 whole reactions that were checked against tabulated enthalpies (of metal halides, carbonyls and RuO₄), all four methods put the way from the gaseous precursor to the film too far uphill, by a mean 1.6 to 1.9 eV a molecule (47% to 57% of the mean size). Their spread doesn't show this error, and how it's shared among the steps is unknown.", "That check is of clean faces. Among spectators only two values were checked, water's binding among O on Ru and CO's barrier to burning among O on Rh (with 0.44 of a layer, against the measured 0.5), and the mean absolute error was 0.18 eV (20% of the mean size) in rev-vdW-DF2, 0.33 (37%) in r²SCAN+rVV10, 0.18 (21%) in optB88-vdW and 0.27 (30%) in RPBE. These are too few for a pass.", "A lower arrangement may exist. A fragment that is no step's reactant has seldom had such a start.", "Of 161 random states and tops on covered faces, a search twice as long from another seed found one lower by over 0.1 eV for 29 (18%), by 1.12 eV at most, and only a higher one for 25. It found one for 1 of the 2 that had none.", "In 14 random cases with no spin in the narrower cells, VASP's r²SCAN+rVV10 gave the saddles' heights over their two ends within 0.008 eV of this program's on average (1.0% of their mean size), and 0.04 eV at worst."], "outcome": "The top is a saddle that was converged on DFT's forces, with a negative curvature along its mode. DFT relaxations from its two sides gave the structures before and after it. Those could stop at 0.05 eV/Å, so either may be a shelf and no true minimum.", "top_above_the_reactants_eV": {"covered": {"rev-vdW-DF2": 1.07, "r²SCAN+rVV10": 1.15, "optB88-vdW": 1.11, "RPBE": 1.03, "range": "0.12 eV, 11% of their mean size (0.08 eV without RPBE)"}, "clean": {"rev-vdW-DF2": 1.49, "r²SCAN+rVV10": 1.54, "optB88-vdW": 1.52, "RPBE": 1.57}}, "rise_of_the_top_from_the_clean_face_eV": {"rev-vdW-DF2": 2.46, "r²SCAN+rVV10": 2.53, "optB88-vdW": 2.51, "RPBE": 2.65, "range": "0.19 eV, 7% of their mean size (0.07 eV without RPBE)", "signs": "agree"}, "rates": {"about": "By transition-state theory, at kT/h over the highest in free energy of the top and the two sides, with no tunnelling, diffusion or count of equivalent paths. Where two fragments meet, a constant is per site, and is to be multiplied by both coverages. The adsorbate's atoms vibrate harmonically on a rigid slab, with imaginary modes and those under 50 cm⁻¹ raised to that, which understates the entropy of what is loosely bound. They leave out the layer's own vibrations and the entropy of its arrangements. The products apart have no energy here, so no rise to them is counted.", "°C": [200, 300, 400], "forward": {"rev-vdW-DF2_zero_point_change_to_the_top_eV": -0.12, "rev-vdW-DF2_prefactor_over_the_top_at_300_°C_per_s": "4.6e+12", "log10_rate_constant_per_s": {"rev-vdW-DF2": [2.5, 4.3, 5.6], "r²SCAN+rVV10": [1.6, 3.6, 5.0], "optB88-vdW": [2.0, 3.9, 5.2], "RPBE": [2.9, 4.6, 5.8], "range": [1.3, 1.0, 0.8], "range_without_RPBE": [0.9, 0.7, 0.6]}}}, "in_rev-vdW-DF2": {"apart": {"Rh(CH2CHCH2)(CO)2*": "Rh to 5 Rh; C to 2 Rh; C to 1 Rh (×2)", "O*": "O to 3 Rh", "OH*": "O to 2 Rh"}, "along_the_path": {"before": {"eV_against_the_top_on_the_structures_mesh": -0.64, "parting_C7–H9_Å": 1.09, "forming_H9–O14_Å": 2.17, "bonded": "Rh to 5 Rh; C to 1 Rh (×2); O to 2 Rh"}, "top": {"eV_against_the_top_on_the_structures_mesh": 0.0, "parting_C7–H9_Å": 1.27, "forming_H9–O14_Å": 1.34, "bonded": "Rh to 5 Rh; C to 1 Rh (×3); O to 2 Rh"}, "after": {"eV_against_the_top_on_the_structures_mesh": -1.19, "parting_C7–H9_Å": 2.79, "forming_H9–O14_Å": 0.98, "bonded": "Rh to 5 Rh; C to 1 Rh (×3); O to 2 Rh"}}, "at_the_top": {"bonds_to_the_slab_Å": {"Rh1–Rh(s)": [2.66, 2.76, 2.76, 2.83, 2.98], "C7–Rh(s)": [2.36], "C10–Rh(s)": [2.0], "C12–Rh(s)": [1.99], "O14–Rh(s)": [1.94, 2.0]}, "own_bonds_Å": {"Rh1–C2": 2.22, "Rh1–C5": 2.14, "C2–C5": 1.41, "Rh1–C7": 2.18, "C5–C7": 1.44, "C7–H9": 1.27, "Rh1–C10": 2.01, "C10–O11": 1.17, "Rh1–C12": 2.04, "C12–O13": 1.17}, "bader_charge_e": -0.51, "bader_charges_e": {"Rh1": 0.38, "C2": -0.1, "C5": -0.04, "C7": -0.33, "C10": 0.89, "O11": -1.07, "C12": 0.88, "O13": -1.06, "O14": -0.74}, "work_function_eV": {"the_layer_alone": 5.71, "with_it": 5.78}, "wavenumbers_cm-1": "1096i 63 91 97 108 124 156 197 209 228 237 322 353 377 393 404 406 427 454 482 502 528 572 614 734 874 940 957 971 1042 1136 1184 1227 1337 1372 1460 1844 1877 3011 3049 3051 3142", "to_the_nearest_spectators_Å": ["H3–O(l) 2.13", "H3–O(l) 2.57", "C12–O(l) 2.65"], "structure_Å": "Rh1 0.00 0.00 0.93; C2 1.63 -0.14 2.43; H3 2.52 -0.09 1.81; H4 1.58 -0.96 3.15; C5 0.83 1.00 2.62; H6 0.18 1.10 3.50; C7 0.73 1.96 1.55; H8 -0.05 2.72 1.71; H9 1.83 2.59 1.48; C10 -1.86 0.62 1.38; O11 -2.32 1.30 2.22; C12 -0.62 -1.72 1.82; O13 -0.88 -2.10 2.90; O14 2.77 3.53 1.34; Rh(s) -1.12 0.92 -1.68; Rh(s) 0.91 -0.76 -1.65; Rh(s) 1.21 1.83 -0.75; Rh(s) -0.45 -2.44 -0.03; Rh(s) -2.50 -0.62 -0.05; Rh(s) 1.69 4.44 -0.07; Rh(s) 3.66 2.70 -0.17; O(l) 4.02 1.05 0.81; O(l) 3.51 -1.65 0.03; O(l) 0.00 -4.12 0.90"}}, "notes": ["Rh(CH2CHCH2)(CO)2* is bound differently on the clean face (Rh to 5 Rh; C to 2 Rh; H to 1 Rh; C to 1 Rh (×3)), so the two faces' values are of unlike states.", "The two faces' tops are bound in unlike ways, so their difference includes a change of path."], "run_times": ["a search for a fragment's layers with the learned potential PET-MAD (97 atoms): 5,657 s on 16 vCPUs (AMD EPYC).", "anneals by molecular dynamics, and relaxations with a learned potential, and not DFT (80 atoms): 47 s on one shared H100.", "relaxations with a learned potential, and not DFT (80 atoms): 1 s on one shared H100.", "rev-vdW-DF2 relaxation of a slab in our DFT code, 5 runs (80 atoms): 68 to 134 s each on 16 vCPUs (AMD EPYC).", "rev-vdW-DF2 single point on a slab in our DFT code, with a search for lower electronic states, 3 runs (80 to 94 atoms): 40 to 693 s each on 16 vCPUs (AMD EPYC, Intel Xeon).", "a search for a fragment's poses with the learned potential PET-MAD (85 atoms): 1,250 s on 16 vCPUs (AMD EPYC).", "a search for a step's saddles with the learned potential PET-MAD, 2 runs (86 to 94 atoms): 1,771 to 1,822 s each on 16 vCPUs (AMD EPYC).", "a search for a fragment's poses among spectators with the learned potential PET-MAD (93 atoms): 792 s on 16 vCPUs (AMD EPYC).", "rev-vdW-DF2 search for a saddle and its ends in our DFT code, with the learned potential PET-MAD choosing the steps (94 atoms): 1,866 s on 16 vCPUs (Intel Xeon).", "r²SCAN+rVV10 single point on a slab in our DFT code, with a search for lower electronic states, 2 runs (80 to 94 atoms): 245 to 417 s each on 16 vCPUs (AMD EPYC, Intel Xeon).", "optB88-vdW single point on a slab in our DFT code, with a search for lower electronic states, 2 runs (80 to 94 atoms): 72 to 121 s each on 16 vCPUs (AMD EPYC, Intel Xeon).", "RPBE single point on a slab in our DFT code, with a search for lower electronic states, 2 runs (80 to 94 atoms): 43 to 46 s each on 16 vCPUs (AMD EPYC).", "rev-vdW-DF2 force constants of an adsorbate by finite differences in our DFT code, 3 runs (94 atoms): 612 to 1,885 s each on 16 vCPUs (AMD EPYC, Intel Xeon)."]}